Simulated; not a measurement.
{"what": "Decomposition of W((CH3)3CN)2(N(CH3)2)2 in the gas", "formula": "WC12H30N4", "abbreviations": {"(CH3)3CN": "tert-butylimido, bound by N"}, "about": "The first step by which one uncharged molecule falls into two, in the gas, which competes with atomic layer deposition. Routes of several steps, chains of radicals, reactions between molecules and those on surfaces weren't searched, and any of them can be far faster. The molecule is a precursor, a co-reactant or a possible by-product of a cycle that deposits a conductor, and may never have been made. Formulas show which atoms are joined, and no multiple bonds.", "method": {"program": "The DFT code, in Gaussian basis sets, with all electrons and scalar relativity (X2C), but for the values that are marked as in plane waves.", "search": "The learned potential OrbMol-v2 searched each species' shapes, conformers and spins. It also ranked the breaking of every bond outside a ring, and the usual eliminations, in which an atom or group moves through a ring of up to six to another that then leaves. It sought the saddles of up to six with low products. DFT followed the loss of each ligand from a metal, and what the potential found likeliest of the rest. Retro-ene steps, those that break two bonds of a ring, and most within one alkyl group weren't searched.", "structures": "The lowest few forms of each low spin, and the saddles, were relaxed in PBE0-D3(BJ), which also gave the harmonic vibrations. That used x2c-TZVPPall on C and H, and the energies' basis on other atoms.", "energies": "Single points on those structures, each with a search for lower electronic states, in x2c-TZVPPall (quadruple zeta from K on) with added diffuse functions, and with no counterpoise correction. Open shells are unrestricted, and so is a singlet where that lowers it. Each species has the spin that is lowest in ωB97M-V, which is the main method, and a saddle has the molecule's. ωB97M(2) is a double hybrid, which can fail badly for a partly filled d shell.", "plane_waves": "Four functionals that are used on metals' surfaces are shown for comparison, and enter no rate. They are PAW single points on the same structures and spins, with 10 Å or more between periodic images, and cutoffs centred on 510 or 570 eV. RPBE has no dispersion, and optB88-vdW is close kin to rev-vdW-DF2, so their agreement shows little.", "thermal_terms": "An ideal gas of rigid rotors with unscaled harmonic vibrations, in one conformer. The entropy of modes under about 100 cm⁻¹ is damped by Grimme's formula. All the methods share these terms, and the spin–orbit shift.", "charges_and_bond_orders": "Intrinsic charges come from the DFT code's own form of intrinsic atomic orbitals, and bond orders are Wiberg–Mayer indices in similar orbitals.", "rates": "A channel with a saddle has transition-state theory's rate, with no tunnelling. One without is a rough ceiling, as no path was calculated: the equilibrium constant, times the rate at which its products would rejoin at every collision of hard spheres 5 Å across. That ceiling and kT/h cap every channel. A barrier to rejoining, a change of spin or the need to line up can make the real rate lower by powers of ten. Each is then slowed to 100 Pa of N2 by Lindemann and Hinshelwood's formula, with strong collisions and harmonic states. They're forward rates alone, and an error of 10 kJ/mol changes one 8-fold at 300 °C. The shared entropies' error can be tenfold too, and isn't in the spread."}, "check_against_measurements": "A check on 9 measured activation energies (of β-hydride elimination from alkyls of B, Al and Ga, and of the decay of SiH4, Si2H6 and GeH4) missed its marks, as only 5 gave a saddle in PBE0. With ωB97M-V added for such saddles, 9 of the same cases give one, and ωB97M-V is off by a mean of 10 kJ/mol (6.3%), and most on Si2H6, whose saddle lies under its products. Its changes between like molecules are 83% off, and too few are clear for a verdict. On 36 measured main-group bond enthalpies (nearly all to H, halogens or alkyls, and none of them to Ga or In), ωB97M-V is off by a mean of 10 kJ/mol (3.1%), and passes the marks that were set beforehand. On 30 measured transition metals' bond enthalpies (nearly all to F, Cl or methyl, and none of them to Zr or Hf), ωB97M-V is off by a mean of 18 kJ/mol (4.8%), and passes the marks that were set beforehand. Those had too few cases like this molecule's fastest channel to check it. Against 5 measured rates of silanes' and aluminium alkyls' eliminations at high pressure, the rates were off by a mean factor of 18.1 in ωB97M-V, 19.8 in PBE0-D3(BJ) and 86.0 in r²SCAN-D4. As free-energy barriers, in ωB97M-V, 8 differences between them of over 0.2 eV (0.68 on average) were 29% off, and 100% had the right sign. So ωB97M-V missed our pass mark (tenfold, with differences under 50% off and 85% right in sign). No transition metal's rate was checked, nor the slowing at low pressure.", "searched": {"starts_of_the_molecule": 52, "channels_ranked_by_the_learned_potential": 13, "saddles_sought": 4, "saddles_that_it_found": 4}, "doubts": ["Some of these results are doubtful; see the notes after them."], "channels": [{"reaction": "W((CH3)3CN)2(N(CH3)2)2 → W((CH3)3CN)2(CH3NCH2) + HN(CH3)2", "how": "H moves from C to N through a ring of 5 atoms, and the bond between that N and W breaks", "products_less_the_molecule": {"enthalpy_at_298_K_kJ_per_mol": {"ωB97M-V": 270.0, "PBE0-D3(BJ)": 270.0, "r²SCAN-D4": 270.9, "ωB97M(2)": 270.1}, "agreement": "They agree on its sign, and span 1 kJ/mol, or 0% of ωB97M-V's.", "the_same_in_plane_waves": {"rev-vdW-DF2": 254.8, "r²SCAN+rVV10": 270.7, "optB88-vdW": 262.9, "RPBE": 210.6}, "spin–orbit_shift_within_those_kJ_per_mol (self-consistent two-component PBE0's)": -1.0, "PBE0-D3(BJ)_entropy_at_298_K_and_1_bar_J_per_mol_K": 177}, "saddle": {"notes": "It's the lowest of 40 tries with the learned potential, refined in PBE0-D3(BJ). Only the potential's own saddle, which lies close by, was followed downhill to both sides. In ωB97M-V's enthalpy it lies below the separate products.", "over_the_molecule": {"enthalpy_at_298_K_kJ_per_mol": {"ωB97M-V": 186.1, "PBE0-D3(BJ)": 173.3, "r²SCAN-D4": 174.4, "ωB97M(2)": 184.5}, "agreement": "They agree on its sign, and span 13 kJ/mol, or 7% of ωB97M-V's.", "the_same_in_plane_waves": {"rev-vdW-DF2": 167.5, "r²SCAN+rVV10": 172.8, "optB88-vdW": 175.9, "RPBE": 174.4}, "spin–orbit_shift_within_those_kJ_per_mol (self-consistent two-component PBE0's)": 0.5, "PBE0-D3(BJ)_entropy_at_298_K_and_1_bar_J_per_mol_K": -15}, "in_PBE0-D3(BJ)": {"imaginary_wavenumber_cm⁻¹": 1518, "breaking": [{"bond": "C–H", "length_Å": 1.493, "PBE0_order": 0.39}, {"bond": "W–N", "length_Å": 2.12, "PBE0_order": 0.57}], "forming": [{"bond": "N–H", "length_Å": 1.32, "PBE0_order": 0.41}], "atoms_Å": "W 0.000 0.000 0.000; C 1.211 3.256 -1.277; H 1.414 4.318 -1.432; H 1.270 2.747 -2.240; H 1.984 2.843 -0.627; C -0.166 3.049 -0.650; C -0.236 3.755 0.703; H -1.210 3.589 1.166; H 0.532 3.362 1.372; H -0.081 4.830 0.587; C -1.251 3.593 -1.578; H -2.238 3.431 -1.143; H -1.113 4.664 -1.745; H -1.214 3.087 -2.544; N -0.406 1.650 -0.449; C 3.932 -0.017 -0.529; H 3.726 -0.803 -1.259; H 3.697 0.945 -0.988; H 4.998 -0.039 -0.288; C 3.086 -0.227 0.726; C 3.412 -1.583 1.353; H 4.463 -1.637 1.646; H 2.793 -1.747 2.236; H 3.210 -2.385 0.641; C 3.363 0.888 1.734; H 2.746 0.753 2.623; H 4.413 0.887 2.034; H 3.127 1.860 1.298; N 1.706 -0.195 0.366; C 0.146 -2.474 -1.734; H 0.058 -2.932 -0.745; H -0.368 -3.120 -2.456; H 1.211 -2.442 -1.988; N -0.449 -1.155 -1.720; C -0.509 -0.524 -3.020; H 0.487 -0.248 -3.389; H -0.964 -1.204 -3.749; H -1.109 0.383 -2.961; C -1.980 -1.016 0.553; H -1.420 -1.137 -0.826; H -2.214 -2.082 0.641; H -2.894 -0.416 0.460; N -1.047 -0.546 1.541; C -1.505 0.021 2.773; H -0.662 0.441 3.323; H -1.977 -0.741 3.403; H -2.240 0.823 2.603"}}, "ceiling_on_the_forward_rate_at_300_°C": {"log10_per_s_in_100_Pa_of_N2": {"ωB97M-V": -5.3, "PBE0-D3(BJ)": -5.3, "r²SCAN-D4": -5.4, "ωB97M(2)": -5.3}, "in_ωB97M-V": {"at_high_pressure": {"log10_per_s": -5.3, "Arrhenius_energy_kJ_per_mol": 271, "log10_of_the_prefactor_per_s": 19.4}, "log10_of_the_share_of_10_Pa_of_this_reactant_that_this_step_alone_would_split_at_equilibrium": -5.5}}}, {"reaction": "W((CH3)3CN)2(N(CH3)2)2 → W(CH3C(CH3)N)((CH3)3CN)(N(CH3)2)2 + CH3", "how": "a covalent bond breaks", "products_less_the_molecule": {"enthalpy_at_298_K_kJ_per_mol": {"ωB97M-V": 293.1, "PBE0-D3(BJ)": 280.4, "r²SCAN-D4": 259.0, "ωB97M(2)": 313.7}, "agreement": "They agree on its sign, and span 55 kJ/mol, or 19% of ωB97M-V's.", "the_same_in_plane_waves": {"rev-vdW-DF2": 279.9, "r²SCAN+rVV10": 261.5, "optB88-vdW": 274.7, "RPBE": 231.9}, "PBE0-D3(BJ)_entropy_at_298_K_and_1_bar_J_per_mol_K": 193}, "ceiling_on_the_forward_rate_at_300_°C": {"log10_per_s_in_100_Pa_of_N2": {"ωB97M-V": -6.7, "PBE0-D3(BJ)": -5.5, "r²SCAN-D4": -3.6, "ωB97M(2)": -8.5}, "in_ωB97M-V": {"at_high_pressure": {"log10_per_s": -6.7, "Arrhenius_energy_kJ_per_mol": 291, "log10_of_the_prefactor_per_s": 19.9}, "log10_of_the_share_of_10_Pa_of_this_reactant_that_this_step_alone_would_split_at_equilibrium": -6.3}}}, {"reaction": "W((CH3)3CN)2(N(CH3)2)2 → WH((CH3)3CN)2(N(CH3)2) + CH3NCH2", "how": "H moves from C to W through a ring of 4 atoms, and the bond between that W and N breaks", "products_less_the_molecule": {"enthalpy_at_298_K_kJ_per_mol": {"ωB97M-V": 151.6, "PBE0-D3(BJ)": 168.8, "r²SCAN-D4": 163.9, "ωB97M(2)": 157.6}, "agreement": "They agree on its sign, and span 17 kJ/mol, or 11% of ωB97M-V's.", "the_same_in_plane_waves": {"rev-vdW-DF2": 151.8, "r²SCAN+rVV10": 165.9, "optB88-vdW": 153.3, "RPBE": 109.4}, "spin–orbit_shift_within_those_kJ_per_mol (self-consistent two-component PBE0's)": -0.3, "PBE0-D3(BJ)_entropy_at_298_K_and_1_bar_J_per_mol_K": 178}, "saddle": {"notes": "It's the lowest of 40 tries with the learned potential, refined in PBE0-D3(BJ). It was followed downhill to both sides in PBE0-D3(BJ).", "over_the_molecule": {"enthalpy_at_298_K_kJ_per_mol": {"ωB97M-V": 209.3, "PBE0-D3(BJ)": 212.7, "r²SCAN-D4": 200.7, "ωB97M(2)": 205.8}, "agreement": "They agree on its sign, and span 12 kJ/mol, or 6% of ωB97M-V's.", "the_same_in_plane_waves": {"rev-vdW-DF2": 189.9, "r²SCAN+rVV10": 198.9, "optB88-vdW": 188.4, "RPBE": 206.1}, "spin–orbit_shift_within_those_kJ_per_mol (self-consistent two-component PBE0's)": 0.3, "PBE0-D3(BJ)_entropy_at_298_K_and_1_bar_J_per_mol_K": -16}, "in_PBE0-D3(BJ)": {"imaginary_wavenumber_cm⁻¹": 173, "breaking": [{"bond": "C–H", "length_Å": 1.93, "PBE0_order": 0.19}, {"bond": "W–N", "length_Å": 2.351, "PBE0_order": 0.29}], "forming": [{"bond": "W–H", "length_Å": 1.825, "PBE0_order": 0.5}], "atoms_Å": "W 0.000 0.000 0.000; C 1.220 3.373 -1.327; H 1.375 4.448 -1.447; H 1.191 2.912 -2.316; H 2.068 2.956 -0.782; C -0.080 3.095 -0.572; C -0.015 3.713 0.825; H -0.926 3.491 1.382; H 0.826 3.299 1.381; H 0.103 4.797 0.760; C -1.264 3.677 -1.345; H -2.198 3.469 -0.821; H -1.161 4.759 -1.453; H -1.324 3.234 -2.341; N -0.256 1.682 -0.452; C 3.817 -0.466 0.141; H 3.705 -1.408 -0.398; H 3.626 0.350 -0.557; H 4.846 -0.391 0.498; C 2.833 -0.398 1.312; C 3.081 -1.573 2.259; H 4.106 -1.554 2.637; H 2.400 -1.533 3.109; H 2.921 -2.518 1.737; C 3.023 0.923 2.056; H 2.308 1.011 2.875; H 4.033 0.995 2.468; H 2.863 1.762 1.377; N 1.503 -0.480 0.794; C 0.906 -2.078 -1.961; H 1.495 -2.348 -1.087; H 0.165 -2.872 -2.131; H 1.566 -2.052 -2.839; N 0.282 -0.793 -1.769; C -0.382 -0.335 -2.964; H 0.305 -0.383 -3.819; H -1.256 -0.953 -3.212; H -0.717 0.693 -2.838; C -2.073 -0.001 1.554; H -1.443 -1.112 0.107; H -2.679 -0.841 1.903; H -2.540 0.675 0.844; N -0.964 0.352 2.115; C -0.494 -0.520 3.174; H 0.403 -0.096 3.620; H -0.238 -1.513 2.787; H -1.257 -0.628 3.950"}}, "forward_rate_at_300_°C": {"log10_per_s_in_100_Pa_of_N2": {"ωB97M-V": -6.7, "PBE0-D3(BJ)": -7.0, "r²SCAN-D4": -5.9, "ωB97M(2)": -6.4}, "in_ωB97M-V": {"at_high_pressure": {"log10_per_s": -6.7, "Arrhenius_energy_kJ_per_mol": 216, "log10_of_the_prefactor_per_s": 13.0}, "log10_of_the_share_of_10_Pa_of_this_reactant_that_this_step_alone_would_split_at_equilibrium": -0.3}}}, {"reaction": "W((CH3)3CN)2(N(CH3)2)2 → W((CH3)3CN)2(N(CH3)2) + N(CH3)2", "how": "a ligand leaves the metal", "products_less_the_molecule": {"enthalpy_at_298_K_kJ_per_mol": {"ωB97M-V": 344.6, "PBE0-D3(BJ)": 344.2, "r²SCAN-D4": 334.8, "ωB97M(2)": 359.9}, "agreement": "They agree on its sign, and span 25 kJ/mol, or 7% of ωB97M-V's.", "the_same_in_plane_waves": {"rev-vdW-DF2": 351.1, "r²SCAN+rVV10": 335.6, "optB88-vdW": 351.8, "RPBE": 291.1}, "spin–orbit_shift_within_those_kJ_per_mol (self-consistent two-component PBE0's)": -0.6, "PBE0-D3(BJ)_entropy_at_298_K_and_1_bar_J_per_mol_K": 202}, "ceiling_on_the_forward_rate_at_300_°C": {"log10_per_s_in_100_Pa_of_N2": {"ωB97M-V": -10.9, "PBE0-D3(BJ)": -10.9, "r²SCAN-D4": -10.0, "ωB97M(2)": -12.3}, "in_ωB97M-V": {"at_high_pressure": {"log10_per_s": -10.9, "Arrhenius_energy_kJ_per_mol": 344, "log10_of_the_prefactor_per_s": 20.5}, "log10_of_the_share_of_10_Pa_of_this_reactant_that_this_step_alone_would_split_at_equilibrium": -8.3}}}, {"reaction": "W((CH3)3CN)2(N(CH3)2)2 → W((CH3)3CN)(N(CH3)2)2 + (CH3)3CN", "how": "a ligand leaves the metal", "products_less_the_molecule": {"enthalpy_at_298_K_kJ_per_mol": {"ωB97M-V": 503.7, "PBE0-D3(BJ)": 514.8, "r²SCAN-D4": 515.4, "ωB97M(2)": 527.0}, "agreement": "They agree on its sign, and span 23 kJ/mol, or 5% of ωB97M-V's.", "the_same_in_plane_waves": {"rev-vdW-DF2": 525.5, "r²SCAN+rVV10": 513.5, "optB88-vdW": 524.0, "RPBE": 471.0}, "spin–orbit_shift_within_those_kJ_per_mol (self-consistent two-component PBE0's)": -1.9, "PBE0-D3(BJ)_entropy_at_298_K_and_1_bar_J_per_mol_K": 196}, "spin": "Reaching the products' lowest spins needs a change of spin, whose crossing wasn't calculated.", "ceiling_on_the_forward_rate_at_300_°C": {"log10_per_s_in_100_Pa_of_N2": {"ωB97M-V": -25.6, "PBE0-D3(BJ)": -26.6, "r²SCAN-D4": -26.7, "ωB97M(2)": -27.7}, "in_ωB97M-V": {"at_high_pressure": {"log10_per_s": -25.6, "Arrhenius_energy_kJ_per_mol": 506, "log10_of_the_prefactor_per_s": 20.5}, "log10_of_the_share_of_10_Pa_of_this_reactant_that_this_step_alone_would_split_at_equilibrium": -15.6}}}], "these_channels_together": {"conditions": "10 Pa of the vapour in 100 Pa of N2. In ωB97M-V at 300 °C the fastest is W((CH3)3CN)2(N(CH3)2)2 → W((CH3)3CN)2(CH3NCH2) + HN(CH3)2, which has only a ceiling. It's for single molecules, with no oligomer counted.", "fastest_of_them_at_300_°C": {"ωB97M-V": "W((CH3)3CN)2(N(CH3)2)2 → W((CH3)3CN)2(CH3NCH2) + HN(CH3)2", "PBE0-D3(BJ)": "W((CH3)3CN)2(N(CH3)2)2 → W((CH3)3CN)2(CH3NCH2) + HN(CH3)2", "r²SCAN-D4": "W((CH3)3CN)2(N(CH3)2)2 → W(CH3C(CH3)N)((CH3)3CN)(N(CH3)2)2 + CH3", "ωB97M(2)": "W((CH3)3CN)2(N(CH3)2)2 → W((CH3)3CN)2(CH3NCH2) + HN(CH3)2"}, "log10_of_the_ceiling_on_the_forward_rate_per_s": {"100 °C": {"ωB97M-V": -17.2, "PBE0-D3(BJ)": -17.6, "r²SCAN-D4": -15.7, "ωB97M(2)": -16.7}, "200 °C": {"ωB97M-V": -10.3, "PBE0-D3(BJ)": -10.3, "r²SCAN-D4": -8.5, "ωB97M(2)": -10.2}, "300 °C": {"ωB97M-V": -5.3, "PBE0-D3(BJ)": -5.1, "r²SCAN-D4": -3.6, "ωB97M(2)": -5.3}, "400 °C": {"ωB97M-V": -1.9, "PBE0-D3(BJ)": -1.4, "r²SCAN-D4": -0.1, "ωB97M(2)": -1.8}}, "spread_across_methods_in_powers_of_ten": {"100 °C": 1.9, "200 °C": 1.9, "300 °C": 1.7, "400 °C": 1.8}, "°C_at_which_the_ceiling_on_the_forward_rate_reaches_0.01_per_s": {"ωB97M-V": 395, "PBE0-D3(BJ)": 380, "r²SCAN-D4": 340, "ωB97M(2)": 395}, "°C_at_which_W((CH3)3CN)2(N(CH3)2)2 → W((CH3)3CN)2(CH3NCH2) + HN(CH3)2_alone_would_split_1%_of_10_Pa_of_its_reactant_at_equilibrium": {"ωB97M-V": 525, "PBE0-D3(BJ)": 525, "r²SCAN-D4": 530, "ωB97M(2)": 525}}, "species": [{"species": "W((CH3)3CN)2(N(CH3)2)2", "spin_in_ωB97M-V": "singlet", "in_PBE0-D3(BJ)": {"ligands": [{"ligand": "(CH3)3CN", "count": 2, "distances_Å": {"W–N": [1.756]}, "summed_bond_order": 1.8, "intrinsic_charge_e": -0.45}, {"ligand": "N(CH3)2", "count": 2, "distances_Å": {"W–N": [1.961]}, "summed_bond_order": 0.89, "intrinsic_charge_e": -0.29}], "centre's_charge_e": {"intrinsic": 1.49, "Bader": 2.55}, "dipole_moment_D": 0.39, "highest_filled_level_eV": -5.62, "orbital_gap_eV": 5.32, "zero_point_energy_kJ_per_mol": 1094.7, "entropy_at_298_K_J_per_mol_K": 689, "atoms_Å": "W 0.000 0.000 0.000; C 1.279 3.297 -1.357; H 1.430 4.357 -1.572; H 1.391 2.733 -2.284; H 2.054 2.969 -0.663; C -0.105 3.056 -0.755; C -0.242 3.820 0.561; H -1.222 3.638 1.005; H 0.519 3.489 1.270; H -0.127 4.894 0.400; C -1.183 3.515 -1.737; H -2.176 3.331 -1.323; H -1.087 4.582 -1.949; H -1.097 2.967 -2.678; N -0.283 1.659 -0.503; C 3.863 -0.071 -0.001; H 3.790 -0.964 -0.624; H 3.606 0.794 -0.615; H 4.896 0.034 0.337; C 2.911 -0.175 1.190; C 3.267 -1.397 2.036; H 4.287 -1.319 2.419; H 2.585 -1.484 2.883; H 3.190 -2.307 1.438; C 3.000 1.089 2.042; H 2.303 1.030 2.880; H 4.010 1.222 2.437; H 2.742 1.965 1.445; N 1.574 -0.333 0.703; C 0.509 -2.391 -1.769; H 1.145 -2.607 -0.912; H -0.208 -3.215 -1.882; H 1.138 -2.376 -2.670; N -0.169 -1.128 -1.595; C -0.976 -0.787 -2.743; H -0.363 -0.750 -3.655; H -1.767 -1.530 -2.909; H -1.446 0.186 -2.608; C -2.642 0.199 1.442; H -2.749 0.962 0.673; H -3.450 -0.534 1.315; H -2.782 0.676 2.423; N -1.345 -0.431 1.360; C -1.152 -1.405 2.409; H -0.154 -1.837 2.355; H -1.884 -2.220 2.335; H -1.274 -0.942 3.398"}}, {"species": "W((CH3)3CN)2(N(CH3)2)", "spin_in_ωB97M-V": "doublet", "spins_relaxed_in_DFT": ["doublet"], "in_PBE0-D3(BJ)": {"ligands": [{"ligand": "(CH3)3CN", "count": 2, "distances_Å": {"W–N": [1.755]}, "summed_bond_order": 1.85, "intrinsic_charge_e": -0.46}, {"ligand": "N(CH3)2", "count": 1, "distances_Å": {"W–N": [1.952]}, "summed_bond_order": 0.97, "intrinsic_charge_e": -0.26}], "centre's_charge_e": {"intrinsic": 1.19, "Bader": 2.05}, "atoms_Å": "W 0.000 0.000 0.000; C -0.151 -3.103 2.219; H 0.812 -3.364 1.777; H -0.519 -3.963 2.782; H 0.003 -2.272 2.908; C -1.146 -2.709 1.128; C -1.345 -3.874 0.159; H -2.035 -3.590 -0.638; H -1.752 -4.745 0.677; H -0.393 -4.155 -0.296; C -2.482 -2.320 1.757; H -2.911 -3.161 2.308; H -3.189 -2.013 0.984; H -2.346 -1.484 2.445; N -0.616 -1.593 0.404; C 0.781 3.068 2.554; H 0.670 3.628 3.485; H 1.789 2.652 2.518; H 0.664 3.758 1.718; C -0.257 1.948 2.466; C -1.665 2.539 2.497; H -1.812 3.216 1.654; H -1.828 3.094 3.424; H -2.409 1.743 2.430; C -0.074 0.976 3.629; H 0.919 0.526 3.595; H -0.814 0.176 3.570; H -0.191 1.490 4.586; N -0.080 1.252 1.228; C 2.006 -1.072 -1.974; H 1.330 -1.919 -1.866; H 2.079 -0.818 -3.038; H 3.004 -1.376 -1.635; N 1.528 0.064 -1.213; C 2.426 1.197 -1.321; H 2.507 1.524 -2.364; H 3.433 0.931 -0.975; H 2.064 2.032 -0.723"}}, {"species": "N(CH3)2", "spin_in_ωB97M-V": "doublet", "in_PBE0-D3(BJ)": {"bond_lengths_Å": {"C–H": [1.09, 1.1], "C–N": [1.43]}, "atoms_Å": "C 0.000 0.000 0.000; H 0.303 0.885 -0.580; H 0.842 -0.690 0.051; H -0.813 -0.475 -0.570; N -0.434 0.366 1.310; C -1.540 1.269 1.267; H -2.394 0.826 0.733; H -1.858 1.538 2.274; H -1.280 2.189 0.720"}}, {"species": "W((CH3)3CN)(N(CH3)2)2", "spin_in_ωB97M-V": "singlet", "spins_relaxed_in_DFT": ["singlet", "triplet"], "other_low_spins'_electronic_energies_over_it_kJ_per_mol": {"triplet": {"ωB97M-V": 50.7, "PBE0-D3(BJ)": 38.5, "r²SCAN-D4": 41.7, "ωB97M(2)": 66.1}}, "in_PBE0-D3(BJ)": {"ligands": [{"ligand": "(CH3)3CN", "count": 1, "distances_Å": {"W–N": [1.711]}, "summed_bond_order": 2.14, "intrinsic_charge_e": -0.3}, {"ligand": "N(CH3)2", "count": 2, "distances_Å": {"W–N": [1.933]}, "summed_bond_order": 1.02, "intrinsic_charge_e": -0.25}], "centre's_charge_e": {"intrinsic": 0.79, "Bader": 1.69}, "atoms_Å": "W 0.000 0.000 0.000; C -0.876 3.806 0.431; H -0.997 4.862 0.182; H -0.195 3.727 1.280; H -1.848 3.405 0.724; C -0.324 3.032 -0.764; C -1.289 3.131 -1.943; H -0.900 2.579 -2.800; H -2.257 2.705 -1.675; H -1.429 4.174 -2.234; C 1.048 3.577 -1.153; H 1.449 3.026 -2.005; H 0.976 4.633 -1.424; H 1.746 3.472 -0.322; N -0.181 1.653 -0.405; C 0.981 -0.594 -2.814; H 0.816 0.477 -2.899; H 2.033 -0.804 -3.044; H 0.364 -1.103 -3.564; N 0.650 -1.054 -1.484; C 0.858 -2.477 -1.345; H 0.232 -3.036 -2.051; H 1.907 -2.740 -1.529; H 0.606 -2.825 -0.340; C -0.391 -1.720 2.349; H -0.022 -2.417 1.592; H 0.303 -1.763 3.197; H -1.369 -2.088 2.682; N -0.492 -0.375 1.830; C -0.978 0.549 2.829; H -1.047 1.553 2.419; H -0.306 0.570 3.696; H -1.973 0.247 3.182"}}, {"species": "(CH3)3CN", "spin_in_ωB97M-V": "triplet", "in_PBE0-D3(BJ)": {"bond_lengths_Å": {"C–H": [1.09], "C–C": [1.53], "C–N": [1.42]}, "atoms_Å": "C 0.000 0.000 0.000; H 0.866 0.655 0.103; H -0.081 -0.304 -1.044; H -0.896 0.564 0.268; C 0.134 -1.225 0.913; C -1.074 -2.155 0.744; H -1.988 -1.629 1.025; H -0.973 -3.037 1.377; H -1.166 -2.482 -0.293; C 0.275 -0.790 2.377; H -0.616 -0.240 2.687; H 1.144 -0.144 2.505; H 0.390 -1.658 3.028; N 1.305 -1.936 0.541"}}, {"species": "W(CH3C(CH3)N)((CH3)3CN)(N(CH3)2)2", "spin_in_ωB97M-V": "doublet", "spins_relaxed_in_DFT": ["doublet"], "in_PBE0-D3(BJ)": {"ligands": [{"ligand": "(CH3)3CN", "count": 1, "distances_Å": {"W–N": [1.753]}, "summed_bond_order": 1.84, "intrinsic_charge_e": -0.46}, {"ligand": "CH3C(CH3)N", "count": 1, "distances_Å": {"W–N": [1.84]}, "summed_bond_order": 1.29, "intrinsic_charge_e": -0.39}, {"ligand": "N(CH3)2", "count": 2, "distances_Å": {"W–N": [1.955]}, "summed_bond_order": 0.91, "intrinsic_charge_e": -0.28}], "centre's_charge_e": {"intrinsic": 1.43, "Bader": 2.45}, "atoms_Å": "W 0.000 0.000 0.000; C 3.699 0.426 1.128; H 3.978 0.252 0.087; H 3.289 1.433 1.206; H 4.599 0.366 1.745; C 2.663 -0.604 1.576; C 3.241 -2.013 1.444; H 4.130 -2.127 2.068; H 2.503 -2.755 1.750; H 3.519 -2.213 0.407; C 2.259 -0.343 3.027; H 1.505 -1.065 3.345; H 3.123 -0.424 3.692; H 1.836 0.657 3.127; N 1.505 -0.509 0.742; C 0.974 3.667 0.850; H 0.512 4.498 1.392; H 1.289 2.907 1.564; H 1.866 4.072 0.357; C 0.030 3.085 -0.156; C -0.632 4.036 -1.104; H -1.215 4.789 -0.564; H 0.115 4.583 -1.691; H -1.289 3.502 -1.787; N -0.189 1.816 -0.231; C -1.295 -0.607 -2.586; H -1.902 0.197 -2.167; H -0.910 -0.266 -3.557; H -1.953 -1.467 -2.768; N -0.215 -0.956 -1.692; C 0.625 -2.001 -2.224; H 0.048 -2.919 -2.401; H 1.066 -1.701 -3.185; H 1.432 -2.229 -1.530; C -1.608 -1.608 1.905; H -0.844 -2.306 1.560; H -1.490 -1.488 2.992; H -2.589 -2.068 1.728; N -1.495 -0.341 1.220; C -2.493 0.599 1.673; H -2.386 1.549 1.153; H -2.404 0.784 2.754; H -3.506 0.216 1.492"}}, {"species": "CH3", "spin_in_ωB97M-V": "doublet", "in_PBE0-D3(BJ)": {"bond_lengths_Å": {"C–H": [1.08]}, "atoms_Å": "C 0.000 0.000 0.000; H 0.208 0.568 0.894; H -0.318 -1.029 0.076; H 0.110 0.460 -0.970"}}, {"species": "W((CH3)3CN)2(CH3NCH2)", "spin_in_ωB97M-V": "singlet", "spins_relaxed_in_DFT": ["singlet", "triplet"], "in_PBE0-D3(BJ)": {"ligands": [{"ligand": "CH3NCH2", "count": 1, "distances_Å": {"W–C": [2.104], "W–N": [1.997]}, "summed_bond_order": 1.62, "intrinsic_charge_e": -0.4}, {"ligand": "(CH3)3CN", "count": 2, "distances_Å": {"W–N": [1.754]}, "summed_bond_order": 1.89, "intrinsic_charge_e": -0.41}], "centre's_charge_e": {"intrinsic": 1.23, "Bader": 2.16}, "atoms_Å": "W 0.000 0.000 0.000; C 1.473 -0.719 1.319; H 1.169 -0.663 2.362; H 2.074 -1.595 1.079; N 1.817 0.487 0.671; C 3.011 0.501 -0.145; H 2.919 1.235 -0.947; H 3.211 -0.480 -0.598; H 3.882 0.782 0.456; C 0.279 -2.155 -3.497; H -0.050 -2.954 -4.165; H 0.138 -1.200 -4.005; H 1.344 -2.283 -3.298; C -0.512 -2.184 -2.190; C -0.279 -3.511 -1.468; H -0.838 -3.532 -0.531; H 0.780 -3.640 -1.239; H -0.605 -4.346 -2.092; C -2.001 -1.998 -2.471; H -2.376 -2.798 -3.113; H -2.176 -1.043 -2.970; H -2.563 -2.003 -1.537; N -0.041 -1.131 -1.340; C -2.006 -0.717 3.236; H -2.826 -0.878 3.940; H -1.297 -0.018 3.683; H -1.496 -1.668 3.073; C -2.532 -0.167 1.911; C -3.201 1.188 2.136; H -4.052 1.085 2.813; H -2.492 1.895 2.571; H -3.558 1.597 1.190; C -3.532 -1.147 1.299; H -4.384 -1.303 1.965; H -3.051 -2.110 1.118; H -3.899 -0.764 0.346; N -1.432 0.021 1.020"}}, {"species": "HN(CH3)2", "spin_in_ωB97M-V": "singlet", "in_PBE0-D3(BJ)": {"bond_lengths_Å": {"C–H": [1.09, 1.1], "C–N": [1.45], "N–H": [1.01]}, "atoms_Å": "C 0.000 0.000 0.000; H -0.868 -0.658 0.091; H -0.229 0.743 -0.765; H 0.844 -0.614 -0.354; N 0.241 0.653 1.266; H 0.952 1.363 1.157; C 0.626 -0.271 2.308; H 1.496 -0.897 2.051; H -0.209 -0.944 2.522; H 0.853 0.274 3.225"}}, {"species": "WH((CH3)3CN)2(N(CH3)2)", "spin_in_ωB97M-V": "singlet", "in_PBE0-D3(BJ)": {"ligands": [{"ligand": "(CH3)3CN", "count": 2, "distances_Å": {"W–N": [1.751]}, "summed_bond_order": 1.84, "intrinsic_charge_e": -0.42}, {"ligand": "N(CH3)2", "count": 1, "distances_Å": {"W–N": [1.944]}, "summed_bond_order": 0.98, "intrinsic_charge_e": -0.22}, {"ligand": "H", "count": 1, "distances_Å": {"W–H": [1.722]}, "summed_bond_order": 0.78, "intrinsic_charge_e": -0.26}], "centre's_charge_e": {"intrinsic": 1.32, "Bader": 2.35}, "atoms_Å": "W 0.000 0.000 0.000; C 0.927 -3.653 0.432; H 1.815 -3.188 0.002; H 1.210 -4.618 0.859; H 0.209 -3.823 -0.372; C 0.319 -2.745 1.499; C -0.929 -3.399 2.091; H -0.681 -4.359 2.548; H -1.370 -2.754 2.853; H -1.674 -3.566 1.311; C 1.340 -2.476 2.604; H 0.915 -1.814 3.360; H 1.637 -3.409 3.086; H 2.229 -1.998 2.190; N -0.060 -1.496 0.908; C 3.342 1.665 -1.649; H 2.697 2.100 -2.414; H 3.317 2.311 -0.770; H 4.365 1.638 -2.030; C 2.860 0.259 -1.289; C 2.888 -0.636 -2.526; H 3.901 -0.705 -2.928; H 2.231 -0.234 -3.299; H 2.541 -1.639 -2.273; C 3.750 -0.332 -0.197; H 3.413 -1.337 0.061; H 4.787 -0.387 -0.533; H 3.708 0.285 0.703; N 1.512 0.344 -0.814; C -1.502 1.401 2.192; H -2.409 2.006 2.080; H -0.970 1.757 3.083; H -1.796 0.365 2.352; N -0.669 1.519 1.012; C -0.238 2.885 0.792; H 0.313 3.265 1.662; H -1.104 3.537 0.634; H 0.407 2.949 -0.083; H -1.067 -0.316 -1.314"}}, {"species": "CH3NCH2", "spin_in_ωB97M-V": "singlet", "in_PBE0-D3(BJ)": {"bond_lengths_Å": {"C–H": [1.09, 1.1], "C–N": [1.26, 1.44]}, "atoms_Å": "C 0.000 0.000 0.000; H 0.490 0.944 -0.275; H -1.029 0.052 0.350; N 0.572 -1.117 -0.072; C 1.933 -1.149 -0.540; H 2.561 -1.608 0.227; H 1.991 -1.792 -1.421; H 2.336 -0.158 -0.790"}}], "relaxed_again_in_plane_waves": {"method": "From the same search, relaxed in rev-vdW-DF2 with the spin held, and with vibrations by finite differences. Its entropy is harmonic, at 1 bar, with softer modes raised to 50 cm⁻¹.", "species": [{"species": "W((CH3)3CN)2(N(CH3)2)2", "in_rev-vdW-DF2": {"spin": "singlet", "entropy_at_298_K_J_per_mol_K": 724, "wavenumbers_cm⁻¹_(imaginary_as_negative)": "-2 26 31 39 52 52 57 64 66 120 120 159 166 189 198 200 206 216 217 240 246 258 271 272 274 274 283 301 301 312 326 348 353 358 360 464 511 513 520 549 550 570 583 792 794 892 892 893 893 929 929 960 974 1011 1011 1012 1014 1041 1042 1070 1070 1113 1115 1136 1145 1150 1151 1194 1195 1196 1198 1225 1243 1245 1276 1336 1337 1338 1338 1367 1371 1387 1388 1409 1413 1419 1419 1426 1429 1430 1431 1432 1432 1436 1439 1440 1441 1441 1444 1445 1446 1458 1460 1462 1463 2862 2862 2865 2869 2894 2896 2902 2903 2935 2936 2936 2936 2942 2943 3006 3006 3006 3007 3013 3013 3014 3015 3017 3017 3018 3020 3030 3030 3032 3032"}}]}, "notes_on_the_results": {"doubts": ["In PBE0-D3(BJ), (CH3)3CN has a rearranged form, with 1 C–C bond broken and 1 C–N bond formed, that is about 213 kJ/mol lower. The values are for the intact form.", "In PBE0-D3(BJ), W((CH3)3CN)2(CH3NCH2) has a rearranged form, with 1 C–H bond broken, that is about 47 kJ/mol lower. The values are for the intact form."]}, "run_times": ["search over shapes, conformers and spins, with the learned potential OrbMol-v2, 6 runs (33 to 47 atoms): 317 to 597 s each on 16 vCPUs (AMD EPYC, Intel Xeon).", "rev-vdW-DF2 relaxations and vibrations in plane waves, in the DFT code (47 atoms): 2,094 s on 32 vCPUs (AMD EPYC).", "single points in four functionals in plane waves, in the DFT code, 4 runs (47 atoms): 82 to 147 s each on 32 vCPUs (AMD EPYC).", "PBE0-D3(BJ) relaxations and vibrations, in the DFT code (47 atoms): 660 s on 32 vCPUs (AMD EPYC).", "single points in four functionals, with PBE0's charges and bond orders, in the DFT code, 3 runs (47 atoms): 224 to 319 s each on 32 vCPUs (AMD EPYC).", "survey of the ways to fall apart, with the learned potential OrbMol-v2 (47 atoms): 281 s on 16 vCPUs (AMD EPYC).", "PBE0 single points without and with spin–orbit coupling, in the DFT code, 8 runs (33 to 47 atoms): 38 to 279 s each on 16 vCPUs (AMD EPYC).", "PBE0-D3(BJ) relaxations and vibrations, in the DFT code, 5 runs (33 to 43 atoms): 1,031 to 6,104 s each on 16 vCPUs (AMD EPYC).", "single points in four functionals, with PBE0's charges and bond orders, in the DFT code, 6 runs (33 to 43 atoms): 316 to 677 s each on 16 vCPUs (AMD EPYC).", "single points in four functionals in plane waves, in the DFT code, 5 runs (33 to 43 atoms): 196 to 333 s each on 16 vCPUs (AMD EPYC).", "search over shapes, conformers and spins, with the learned potential OrbMol-v2, 5 runs (4 to 14 atoms): 13 to 48 s each on 4 vCPUs (AMD EPYC, Intel Xeon).", "PBE0-D3(BJ) relaxations and vibrations, in the DFT code, 5 runs (4 to 14 atoms): 8 to 56 s each on 4 vCPUs (AMD EPYC).", "single points in four functionals, with PBE0's charges and bond orders, in the DFT code, 5 runs (4 to 14 atoms): 8 to 42 s each on 4 vCPUs (AMD EPYC).", "PBE0 single points without and with spin–orbit coupling, in the DFT code, 5 runs (4 to 14 atoms): 3 to 18 s each on 4 vCPUs (AMD EPYC).", "single points in four functionals in plane waves, in the DFT code, 5 runs (4 to 14 atoms): 61 to 108 s each on 8 vCPUs (AMD EPYC).", "search for a saddle point, with the learned potential OrbMol-v2, 4 runs (47 atoms): 1,220 to 2,617 s each on 16 vCPUs (AMD EPYC, Intel Xeon).", "PBE0-D3(BJ) saddle search and vibrations, in the DFT code, 2 runs (47 atoms): 572 to 1,808 s each on 32 vCPUs (AMD EPYC)."]}